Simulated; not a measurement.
{"material": "amorphous Sc₀.₈Nb₀.₂O₁.₇ on GaN", "family": "amorphous insulators on GaN and silicon carbide", "design": {"channel": "GaN", "host": "Sc", "guest": "Nb", "share": 0.2, "nitrogen": 0}, "what": "one periodic stack of partly crystallised Sc₀.₈Nb₀.₂O₁.₇ and GaN(0001), with two interfaces", "formula": "Ga120Nb8Sc32H18N120O77", "method": "Quenched from the melt with the learned potential PET-MAD, and partly relaxed in r²SCAN with the channel's inner planes held. The barriers use this stack's line-up, HSE06 edges for the channel, and dielectric-dependent PBE0 edges for the vibrating glass. The channel is two mirrored halves, whose backs are capped with hydrogen and face each other across a gap.", "check_against_measurements": {"summary": "Barriers for holes were compared with 18 photoemission values from three groups, mostly of simple oxides on GaN. A change of insulator within one group's values was 0.63 eV off, against 1.03 eV for predicting no change, but among the metal oxides alone it was hardly better than predicting no change. Barriers for electrons failed the same check (1.6 eV off, no better than no change), and oxynitrides, the interface's own dipole and the other properties are unchecked.", "properties": {"barrier for holes": {"bar": "missed, with an error in a change of 0.63 eV, where 0.5 was allowed and predicting no change gives 1.03", "least_change_taken_as_resolved": "0.65 eV"}}, "failed": {"barrier for electrons": "an error in a change of 1.63 eV, against a bar of 0.50 and 1.60 for predicting no change"}}, "known_limit": "Against 12 measured cases on GaN and SiC, ten of this method's conduction edges were within about 0.8 eV, as often high as low. MgO's was about 3 eV too low, and that of an oxide of Al and Ti 1.5 eV too high. So a change in the barrier for electrons between insulators was no better than predicting none.", "caveats": ["By our own rule, a cell is partly crystallised if its cations' strongest Bragg peak is over half a perfect crystal's. Glassy ones have 0.15 to 0.4 of it, and some lie between.", "The hybrid's gaps of these glasses can miss those of real films by about 2 eV either way. Silica's is 9.9 eV against a measured 8.9 (Afanas'ev and Stesmans, 2000), and MgO's barriers on GaN are 2.3 eV for holes and 0.1 for electrons, against a measured 1.2 and 2.8 (Supardan and colleagues, 2019)."], "quench_ps": 13.8, "partly_crystallised": true, "strongest_bragg_peak_of_the_cations": 0.641, "barriers_ev": {"electrons": 1.896, "holes": 0.522}, "r2scan_gap_at_one_k_point_ev": 2.197, "largest_force_left_ev_angstrom": 0.095, "structure_from_learned_potential": {"lattice_angstrom": [[9.567, 5.524, 0.0], [-9.567, 5.524, 0.0], [0.0, 0.0, 47.301]], "sites_fractional": [["Ga", 0.0061, 0.506, 0.5937], ["Ga", 0.1706, 0.8355, 0.5942], ["Ga", 0.0018, 0.0025, 0.5946], ["Ga", 0.1666, 0.3335, 0.5923], ["Ga", 0.3378, 0.6739, 0.5927], ["Ga", 0.3377, 0.1703, 0.5932], ["Ga", 0.5073, 0.5038, 0.592], ["Ga", 0.6693, 0.8347, 0.5932], ["Ga", 0.503, 0.0021, 0.5931], ["Ga", 0.669, 0.3395, 0.5921], ["Ga", 0.8353, 0.6702, 0.5919], ["Ga", 0.8388, 0.1706, 0.5921], ["N", 0.1704, 0.6709, 0.5794], ["N", 0.3359, 0.0024, 0.58], ["N", 0.1692, 0.1677, 0.5798], ["N", 0.3361, 0.5031, 0.5804], ["N", 0.5046, 0.8374, 0.5793], ["N", 0.5012, 0.3354, 0.5787], ["N", 0.6692, 0.6707, 0.5784], ["N", 0.8357, 0.002, 0.5797], ["N", 0.6703, 0.1703, 0.5798], ["N", 0.8389, 0.5041, 0.5798], ["N", 0.0052, 0.8378, 0.5806], ["N", 0.0029, 0.3382, 0.5793], ["Ga", 0.1671, 0.6673, 0.5383], ["Ga", 0.3334, 0.0001, 0.5386], ["Ga", 0.1668, 0.1664, 0.5385], ["Ga", 0.3338, 0.5005, 0.5385], ["Ga", 0.5009, 0.8339, 0.5382], ["Ga", 0.4997, 0.3332, 0.5378], ["Ga", 0.6669, 0.6674, 0.5377], ["Ga", 0.8338, 0.0, 0.5384], ["Ga", 0.6669, 0.1668, 0.5384], ["Ga", 0.8343, 0.5004, 0.5383], ["Ga", 0.0014, 0.8345, 0.5388], ["Ga", 0.0004, 0.3343, 0.5381], ["N", 0.0, 0.5, 0.5247], ["N", 0.1667, 0.8333, 0.5247], ["N", 0.0, 0.0, 0.5247], ["N", 0.1667, 0.3333, 0.5247], ["N", 0.3333, 0.6667, 0.5247], ["N", 0.3333, 0.1667, 0.5247], ["N", 0.5, 0.5, 0.5247], ["N", 0.6667, 0.8333, 0.5247], ["N", 0.5, 0.0, 0.5247], ["N", 0.6667, 0.3333, 0.5247], ["N", 0.8333, 0.6667, 0.5247], ["N", 0.8333, 0.1667, 0.5247], ["Ga", 0.0, 0.5, 0.4834], ["Ga", 0.1667, 0.8333, 0.4834], ["Ga", 0.0, 0.0, 0.4834], ["Ga", 0.1667, 0.3333, 0.4834], ["Ga", 0.3333, 0.6667, 0.4834], ["Ga", 0.3333, 0.1667, 0.4834], ["Ga", 0.5, 0.5, 0.4834], ["Ga", 0.6667, 0.8333, 0.4834], ["Ga", 0.5, 0.0, 0.4834], ["Ga", 0.6667, 0.3333, 0.4834], ["Ga", 0.8333, 0.6667, 0.4834], ["Ga", 0.8333, 0.1667, 0.4834], ["N", 0.1667, 0.6667, 0.4698], ["N", 0.3333, 1.0, 0.4698], ["N", 0.1667, 0.1667, 0.4698], ["N", 0.3333, 0.5, 0.4698], ["N", 0.5, 0.8333, 0.4698], ["N", 0.5, 0.3333, 0.4698], ["N", 0.6667, 0.6667, 0.4698], ["N", 0.8333, 1.0, 0.4698], ["N", 0.6667, 0.1667, 0.4698], ["N", 0.8333, 0.5, 0.4698], ["N", 0.0, 0.8333, 0.4698], ["N", 1.0, 0.3333, 0.4698], ["Ga", 0.1667, 0.6667, 0.4285], ["Ga", 0.3333, 1.0, 0.4285], ["Ga", 0.1667, 0.1667, 0.4285], ["Ga", 0.3333, 0.5, 0.4285], ["Ga", 0.5, 0.8333, 0.4285], ["Ga", 0.5, 0.3333, 0.4285], ["Ga", 0.6667, 0.6667, 0.4285], ["Ga", 0.8333, 1.0, 0.4285], ["Ga", 0.6667, 0.1667, 0.4285], ["Ga", 0.8333, 0.5, 0.4285], ["Ga", 0.0, 0.8333, 0.4285], ["Ga", 1.0, 0.3333, 0.4285], ["N", 0.0, 0.5, 0.4149], ["N", 0.1667, 0.8333, 0.4149], ["N", 0.0, 0.0, 0.4149], ["N", 0.1667, 0.3333, 0.4149], ["N", 0.3333, 0.6667, 0.4149], ["N", 0.3333, 0.1667, 0.4149], ["N", 0.5, 0.5, 0.4149], ["N", 0.6667, 0.8333, 0.4149], ["N", 0.5, 0.0, 0.4149], ["N", 0.6667, 0.3333, 0.4149], ["N", 0.8333, 0.6667, 0.4149], ["N", 0.8333, 0.1667, 0.4149], ["Ga", 0.0, 0.5, 0.3735], ["Ga", 0.1667, 0.8333, 0.3735], ["Ga", 0.0, 0.0, 0.3735], ["Ga", 0.1667, 0.3333, 0.3735], ["Ga", 0.3333, 0.6667, 0.3735], ["Ga", 0.3333, 0.1667, 0.3735], ["Ga", 0.5, 0.5, 0.3735], ["Ga", 0.6667, 0.8333, 0.3735], ["Ga", 0.5, 0.0, 0.3735], ["Ga", 0.6667, 0.3333, 0.3735], ["Ga", 0.8333, 0.6667, 0.3735], ["Ga", 0.8333, 0.1667, 0.3735], ["N", 0.1667, 0.6667, 0.36], ["N", 0.3333, 1.0, 0.36], ["N", 0.1667, 0.1667, 0.36], ["N", 0.3333, 0.5, 0.36], ["N", 0.5, 0.8333, 0.36], ["N", 0.5, 0.3333, 0.36], ["N", 0.6667, 0.6667, 0.36], ["N", 0.8333, 1.0, 0.36], ["N", 0.6667, 0.1667, 0.36], ["N", 0.8333, 0.5, 0.36], ["N", 0.0, 0.8333, 0.36], ["N", 1.0, 0.3333, 0.36], ["H", 0.3333, 1.0, 0.3384], ["H", 0.1667, 0.1667, 0.3384], ["H", 0.3333, 0.5, 0.3384], ["H", 0.5, 0.8333, 0.3384], ["H", 0.6667, 0.6667, 0.3384], ["H", 0.6667, 0.1667, 0.3384], ["H", 0.8333, 0.5, 0.3384], ["H", 0.0, 0.8333, 0.3384], ["H", 1.0, 0.3333, 0.3384], ["Ga", 0.9999, 0.4993, 0.0007], ["Ga", 0.1663, 0.8329, 0.0001], ["Ga", 0.9986, 0.9999, 0.9994], ["Ga", 0.1657, 0.3317, 0.9995], ["Ga", 0.3296, 0.6668, 0.0017], ["Ga", 0.3313, 0.1652, 0.0012], ["Ga", 0.5007, 0.502, 0.9988], ["Ga", 0.6683, 0.8342, 0.0011], ["Ga", 0.497, 0.002, 0.0015], ["Ga", 0.6687, 0.3334, 0.001], ["Ga", 0.8313, 0.6657, 0.9993], ["Ga", 0.8326, 0.1639, 0.9999], ["N", 0.1627, 0.6663, 0.0145], ["N", 0.33, 0.9994, 0.0144], ["N", 0.1652, 0.1654, 0.0135], ["N", 0.3327, 0.4993, 0.0127], ["N", 0.5006, 0.8348, 0.0137], ["N", 0.499, 0.3333, 0.0132], ["N", 0.6659, 0.6663, 0.0134], ["N", 0.8339, 0.9996, 0.014], ["N", 0.6673, 0.1658, 0.0135], ["N", 0.8342, 0.5013, 0.0138], ["N", 0.9986, 0.833, 0.0129], ["N", 0.999, 0.332, 0.0134], ["Ga", 0.1658, 0.6667, 0.0554], ["Ga", 0.3326, 0.9996, 0.0554], ["Ga", 0.1662, 0.1662, 0.0548], ["Ga", 0.3334, 0.4994, 0.0545], ["Ga", 0.5004, 0.8337, 0.0551], ["Ga", 0.4999, 0.3337, 0.0547], ["Ga", 0.6667, 0.6663, 0.0548], ["Ga", 0.8338, 0.0002, 0.055], ["Ga", 0.6673, 0.1669, 0.055], ["Ga", 0.834, 0.5009, 0.0549], ["Ga", 0.9998, 0.8335, 0.0544], ["Ga", 1.0, 0.333, 0.0547], ["N", 0.0, 0.5, 0.0684], ["N", 0.1667, 0.8333, 0.0684], ["N", 0.0, 0.0, 0.0684], ["N", 0.1667, 0.3333, 0.0684], ["N", 0.3333, 0.6667, 0.0684], ["N", 0.3333, 0.1667, 0.0684], ["N", 0.5, 0.5, 0.0684], ["N", 0.6667, 0.8333, 0.0684], ["N", 0.5, 0.0, 0.0684], ["N", 0.6667, 0.3333, 0.0684], ["N", 0.8333, 0.6667, 0.0684], ["N", 0.8333, 0.1667, 0.0684], ["Ga", 0.0, 0.5, 0.1098], ["Ga", 0.1667, 0.8333, 0.1098], ["Ga", 0.0, 0.0, 0.1098], ["Ga", 0.1667, 0.3333, 0.1098], ["Ga", 0.3333, 0.6667, 0.1098], ["Ga", 0.3333, 0.1667, 0.1098], ["Ga", 0.5, 0.5, 0.1098], ["Ga", 0.6667, 0.8333, 0.1098], ["Ga", 0.5, 0.0, 0.1098], ["Ga", 0.6667, 0.3333, 0.1098], ["Ga", 0.8333, 0.6667, 0.1098], ["Ga", 0.8333, 0.1667, 0.1098], ["N", 0.1667, 0.6667, 0.1233], ["N", 0.3333, 1.0, 0.1233], ["N", 0.1667, 0.1667, 0.1233], ["N", 0.3333, 0.5, 0.1233], ["N", 0.5, 0.8333, 0.1233], ["N", 0.5, 0.3333, 0.1233], ["N", 0.6667, 0.6667, 0.1233], ["N", 0.8333, 1.0, 0.1233], ["N", 0.6667, 0.1667, 0.1233], ["N", 0.8333, 0.5, 0.1233], ["N", 0.0, 0.8333, 0.1233], ["N", 1.0, 0.3333, 0.1233], ["Ga", 0.1667, 0.6667, 0.1647], ["Ga", 0.3333, 1.0, 0.1647], ["Ga", 0.1667, 0.1667, 0.1647], ["Ga", 0.3333, 0.5, 0.1647], ["Ga", 0.5, 0.8333, 0.1647], ["Ga", 0.5, 0.3333, 0.1647], ["Ga", 0.6667, 0.6667, 0.1647], ["Ga", 0.8333, 1.0, 0.1647], ["Ga", 0.6667, 0.1667, 0.1647], ["Ga", 0.8333, 0.5, 0.1647], ["Ga", 0.0, 0.8333, 0.1647], ["Ga", 1.0, 0.3333, 0.1647], ["N", 0.0, 0.5, 0.1783], ["N", 0.1667, 0.8333, 0.1783], ["N", 0.0, 0.0, 0.1783], ["N", 0.1667, 0.3333, 0.1783], ["N", 0.3333, 0.6667, 0.1783], ["N", 0.3333, 0.1667, 0.1783], ["N", 0.5, 0.5, 0.1783], ["N", 0.6667, 0.8333, 0.1783], ["N", 0.5, 0.0, 0.1783], ["N", 0.6667, 0.3333, 0.1783], ["N", 0.8333, 0.6667, 0.1783], ["N", 0.8333, 0.1667, 0.1783], ["Ga", 0.0, 0.5, 0.2196], ["Ga", 0.1667, 0.8333, 0.2196], ["Ga", 0.0, 0.0, 0.2196], ["Ga", 0.1667, 0.3333, 0.2196], ["Ga", 0.3333, 0.6667, 0.2196], ["Ga", 0.3333, 0.1667, 0.2196], ["Ga", 0.5, 0.5, 0.2196], ["Ga", 0.6667, 0.8333, 0.2196], ["Ga", 0.5, 0.0, 0.2196], ["Ga", 0.6667, 0.3333, 0.2196], ["Ga", 0.8333, 0.6667, 0.2196], ["Ga", 0.8333, 0.1667, 0.2196], ["N", 0.1667, 0.6667, 0.2332], ["N", 0.3333, 1.0, 0.2332], ["N", 0.1667, 0.1667, 0.2332], ["N", 0.3333, 0.5, 0.2332], ["N", 0.5, 0.8333, 0.2332], ["N", 0.5, 0.3333, 0.2332], ["N", 0.6667, 0.6667, 0.2332], ["N", 0.8333, 1.0, 0.2332], ["N", 0.6667, 0.1667, 0.2332], ["N", 0.8333, 0.5, 0.2332], ["N", 0.0, 0.8333, 0.2332], ["N", 1.0, 0.3333, 0.2332], ["H", 0.3333, 1.0, 0.2547], ["H", 0.1667, 0.1667, 0.2547], ["H", 0.3333, 0.5, 0.2547], ["H", 0.5, 0.8333, 0.2547], ["H", 0.6667, 0.6667, 0.2547], ["H", 0.6667, 0.1667, 0.2547], ["H", 0.8333, 0.5, 0.2547], ["H", 0.0, 0.8333, 0.2547], ["H", 1.0, 0.3333, 0.2547], ["O", 0.3478, 0.859, 0.9161], ["O", 0.9859, 0.3962, 0.8503], ["O", 0.4757, 0.6381, 0.6777], ["Sc", 0.1578, 0.4723, 0.7572], ["Nb", 0.8296, 0.3434, 0.8702], ["Sc", 0.1676, 0.1735, 0.935], ["O", 0.3593, 0.9295, 0.7817], ["O", 0.1749, 0.3416, 0.7306], ["Sc", 0.7864, 0.7895, 0.7206], ["O", 0.0366, 0.5199, 0.6329], ["O", 0.8254, 0.1345, 0.7344], ["O", 0.3181, 0.5175, 0.7888], ["Sc", 0.074, 0.8679, 0.7033], ["Nb", 0.4927, 0.6358, 0.7715], ["O", 0.0042, 0.6686, 0.9184], ["O", 0.5424, 0.5727, 0.8871], ["O", 0.6519, 0.3343, 0.6305], ["Sc", 0.1628, 0.4797, 0.8237], ["O", 0.4625, 0.6742, 0.9206], ["O", 0.817, 0.627, 0.7321], ["O", 0.4722, 0.15, 0.9115], ["O", 0.1732, 0.0011, 0.9184], ["O", 0.3429, 0.8295, 0.6777], ["O", 0.194, 0.8572, 0.7305], ["Sc", 0.0038, 0.3319, 0.937], ["O", 0.6745, 0.0398, 0.6768], ["O", 0.0032, 0.4943, 0.9607], ["Nb", 0.8212, 0.001, 0.933], ["Nb", 0.7132, 0.679, 0.6605], ["Sc", 0.6506, 0.4775, 0.7531], ["O", 0.515, 0.5054, 0.6313], ["O", 0.9987, 0.0217, 0.6332], ["O", 0.0052, 0.1742, 0.6788], ["Sc", 0.8368, 0.4998, 0.9368], ["O", 0.822, 0.8387, 0.9182], ["O", 0.843, 0.1515, 0.9606], ["Sc", 0.5147, 0.3341, 0.9422], ["Sc", 0.6742, 0.9824, 0.7612], ["Sc", 0.8365, 0.0118, 0.6569], ["O", 0.2783, 0.4926, 0.8619], ["O", 0.3318, 0.1643, 0.9606], ["O", 0.9942, 0.9989, 0.9597], ["Sc", 0.8476, 0.3452, 0.7722], ["Sc", 0.5121, 0.3437, 0.6586], ["Nb", 0.1773, 0.6765, 0.6595], ["O", 0.3389, 0.3344, 0.9098], ["O", 0.6587, 0.9773, 0.9155], ["O", 0.3359, 0.3504, 0.6763], ["O", 0.834, 0.6652, 0.96], ["O", 0.9843, 0.1521, 0.916], ["O", 0.339, 0.1692, 0.6329], ["O", 0.1686, 0.8424, 0.9604], ["O", 0.5092, 0.0058, 0.6323], ["Sc", 0.351, 0.0097, 0.6582], ["Sc", 0.0053, 0.3488, 0.6582], ["O", 0.4692, 0.0001, 0.9626], ["O", 0.1638, 0.3321, 0.6318], ["Sc", 0.6358, 0.648, 0.9272], ["O", 0.5353, 0.0127, 0.7374], ["O", 0.4851, 0.2981, 0.7746], ["O", 0.5234, 0.8085, 0.7896], ["O", 0.0514, 0.6642, 0.6865], ["Sc", 0.3866, 0.8352, 0.8159], ["Sc", 0.4923, 0.8351, 0.9439], ["O", 0.9903, 0.4762, 0.7407], ["Sc", 0.682, 0.1679, 0.7105], ["Sc", 0.5469, 0.4047, 0.8769], ["Sc", 0.1683, 0.6611, 0.9352], ["Sc", 0.6758, 0.187, 0.6497], ["O", 0.1779, 0.4966, 0.9168], ["O", 0.4701, 0.3906, 0.8395], ["O", 0.3492, 0.6824, 0.6322], ["O", 0.1992, 0.0257, 0.6788], ["Sc", 0.1722, 0.1661, 0.6562], ["Sc", 0.006, 0.1567, 0.721], ["O", 0.028, 0.3791, 0.79], ["O", 0.4478, 0.9043, 0.8545], ["O", 0.5048, 0.5267, 0.7372], ["O", 0.6703, 0.8465, 0.9615], ["Sc", 0.3573, 0.4956, 0.7096], ["O", 0.7526, 0.4412, 0.7908], ["O", 0.8124, 0.6728, 0.6298], ["O", 0.5992, 0.5695, 0.7887], ["O", 0.1904, 0.8252, 0.6335], ["O", 0.3378, 0.6428, 0.7394], ["O", 0.6966, 0.1469, 0.7831], ["O", 0.6767, 0.3447, 0.9623], ["O", 0.7079, 0.3363, 0.7348], ["Sc", 0.3406, 0.836, 0.743], ["O", 0.8477, 0.1835, 0.632], ["O", 0.6522, 0.5118, 0.6803], ["O", 0.5189, 0.5023, 0.9598], ["O", 0.7144, 0.8407, 0.6836], ["O", 0.213, 0.6658, 0.8191], ["Nb", 0.5725, 0.3639, 0.811], ["O", 0.15, 0.309, 0.9607], ["Sc", 0.5377, 0.0145, 0.8847], ["Sc", 0.8804, 0.5022, 0.7114], ["Nb", 0.3346, 0.0052, 0.9344], ["O", 0.6624, 0.473, 0.9158], ["O", 0.5245, 0.178, 0.6779], ["Sc", 0.9924, 0.8261, 0.9363], ["O", 0.3187, 0.6941, 0.9641], ["O", 0.7177, 0.1559, 0.8677], ["O", 0.8792, 0.762, 0.6818], ["O", 0.5258, 0.1848, 0.8178], ["O", 0.8382, 0.3298, 0.6822], ["O", 0.7144, 0.4136, 0.8569], ["O", 0.8702, 0.3669, 0.9102], ["Nb", 0.3415, 0.5059, 0.8971], ["Sc", 0.3442, 0.505, 0.6479], ["O", 0.6628, 0.8035, 0.7485], ["Sc", 0.5059, 0.1232, 0.7753], ["Sc", 0.5269, 0.8338, 0.6631], ["O", 0.9749, 0.9624, 0.7245], ["O", 0.1876, 0.5142, 0.6754], ["O", 0.6743, 0.8359, 0.6327]]}, "structure_after_r2scan": {"lattice_angstrom": [[9.567, 5.524, 0.0], [-9.567, 5.524, 0.0], [0.0, 0.0, 47.301]], "sites_fractional": [["Ga", 0.0037, 0.5006, 0.5938], ["Ga", 0.168, 0.8299, 0.5943], ["Ga", 0.9993, 0.998, 0.5946], ["Ga", 0.1641, 0.3285, 0.5926], ["Ga", 0.3357, 0.6686, 0.5929], ["Ga", 0.3349, 0.1651, 0.5934], ["Ga", 0.5051, 0.4989, 0.5923], ["Ga", 0.6666, 0.8302, 0.5936], ["Ga", 0.5006, 0.9978, 0.593], ["Ga", 0.6664, 0.3344, 0.5925], ["Ga", 0.8329, 0.666, 0.5925], ["Ga", 0.836, 0.166, 0.5925], ["N", 0.1684, 0.6658, 0.5794], ["N", 0.3331, 0.9976, 0.5801], ["N", 0.1669, 0.1633, 0.5798], ["N", 0.3341, 0.4984, 0.5804], ["N", 0.5022, 0.8328, 0.5795], ["N", 0.4991, 0.3309, 0.5788], ["N", 0.667, 0.6665, 0.5787], ["N", 0.8333, 0.9978, 0.5799], ["N", 0.6684, 0.1663, 0.5798], ["N", 0.8365, 0.5, 0.5801], ["N", 0.0027, 0.8331, 0.5807], ["N", 0.0006, 0.3333, 0.5794], ["Ga", 0.1669, 0.6668, 0.5384], ["Ga", 0.3331, 0.9996, 0.5387], ["Ga", 0.1667, 0.1659, 0.5386], ["Ga", 0.3335, 0.4999, 0.5388], ["Ga", 0.5006, 0.8334, 0.5384], ["Ga", 0.4995, 0.3328, 0.538], ["Ga", 0.6666, 0.667, 0.538], ["Ga", 0.8334, 0.9995, 0.5386], ["Ga", 0.6668, 0.1665, 0.5385], ["Ga", 0.8341, 0.5001, 0.5386], ["Ga", 0.0009, 0.8338, 0.539], ["Ga", 0.0001, 0.3337, 0.5383], ["N", 0.0, 0.5, 0.5247], ["N", 0.1667, 0.8333, 0.5247], ["N", 0.0, 0.0, 0.5247], ["N", 0.1667, 0.3333, 0.5247], ["N", 0.3333, 0.6667, 0.5247], ["N", 0.3333, 0.1667, 0.5247], ["N", 0.5, 0.5, 0.5247], ["N", 0.6667, 0.8333, 0.5247], ["N", 0.5, 0.0, 0.5247], ["N", 0.6667, 0.3333, 0.5247], ["N", 0.8333, 0.6667, 0.5247], ["N", 0.8333, 0.1667, 0.5247], ["Ga", 0.0, 0.5, 0.4834], ["Ga", 0.1667, 0.8333, 0.4834], ["Ga", 0.0, 0.0, 0.4834], ["Ga", 0.1667, 0.3333, 0.4834], ["Ga", 0.3333, 0.6667, 0.4834], ["Ga", 0.3333, 0.1667, 0.4834], ["Ga", 0.5, 0.5, 0.4834], ["Ga", 0.6667, 0.8333, 0.4834], ["Ga", 0.5, 0.0, 0.4834], ["Ga", 0.6667, 0.3333, 0.4834], ["Ga", 0.8333, 0.6667, 0.4834], ["Ga", 0.8333, 0.1667, 0.4834], ["N", 0.1667, 0.6667, 0.4698], ["N", 0.3333, 1.0, 0.4698], ["N", 0.1667, 0.1667, 0.4698], ["N", 0.3333, 0.5, 0.4698], ["N", 0.5, 0.8333, 0.4698], ["N", 0.5, 0.3333, 0.4698], ["N", 0.6667, 0.6667, 0.4698], ["N", 0.8333, 1.0, 0.4698], ["N", 0.6667, 0.1667, 0.4698], ["N", 0.8333, 0.5, 0.4698], ["N", 0.0, 0.8333, 0.4698], ["N", 1.0, 0.3333, 0.4698], ["Ga", 0.1667, 0.6667, 0.4285], ["Ga", 0.3333, 1.0, 0.4285], ["Ga", 0.1667, 0.1667, 0.4285], ["Ga", 0.3333, 0.5, 0.4285], ["Ga", 0.5, 0.8333, 0.4285], ["Ga", 0.5, 0.3333, 0.4285], ["Ga", 0.6667, 0.6667, 0.4285], ["Ga", 0.8333, 1.0, 0.4285], ["Ga", 0.6667, 0.1667, 0.4285], ["Ga", 0.8333, 0.5, 0.4285], ["Ga", 0.0, 0.8333, 0.4285], ["Ga", 1.0, 0.3333, 0.4285], ["N", 0.0, 0.5, 0.4149], ["N", 0.1667, 0.8333, 0.4149], ["N", 0.0, 0.0, 0.4149], ["N", 0.1667, 0.3333, 0.4149], ["N", 0.3333, 0.6667, 0.4149], ["N", 0.3333, 0.1667, 0.4149], ["N", 0.5, 0.5, 0.4149], ["N", 0.6667, 0.8333, 0.4149], ["N", 0.5, 0.0, 0.4149], ["N", 0.6667, 0.3333, 0.4149], ["N", 0.8333, 0.6667, 0.4149], ["N", 0.8333, 0.1667, 0.4149], ["Ga", 0.0, 0.5, 0.3735], ["Ga", 0.1667, 0.8333, 0.3735], ["Ga", 0.0, 0.0, 0.3735], ["Ga", 0.1667, 0.3333, 0.3735], ["Ga", 0.3333, 0.6667, 0.3735], ["Ga", 0.3333, 0.1667, 0.3735], ["Ga", 0.5, 0.5, 0.3735], ["Ga", 0.6667, 0.8333, 0.3735], ["Ga", 0.5, 0.0, 0.3735], ["Ga", 0.6667, 0.3333, 0.3735], ["Ga", 0.8333, 0.6667, 0.3735], ["Ga", 0.8333, 0.1667, 0.3735], ["N", 0.1667, 0.6667, 0.36], ["N", 0.3333, 1.0, 0.36], ["N", 0.1667, 0.1667, 0.36], ["N", 0.3333, 0.5, 0.36], ["N", 0.5, 0.8333, 0.36], ["N", 0.5, 0.3333, 0.36], ["N", 0.6667, 0.6667, 0.36], ["N", 0.8333, 1.0, 0.36], ["N", 0.6667, 0.1667, 0.36], ["N", 0.8333, 0.5, 0.36], ["N", 0.0, 0.8333, 0.36], ["N", 1.0, 0.3333, 0.36], ["H", 0.3333, 1.0, 0.3384], ["H", 0.1667, 0.1667, 0.3384], ["H", 0.3333, 0.5, 0.3384], ["H", 0.5, 0.8333, 0.3384], ["H", 0.6667, 0.6667, 0.3384], ["H", 0.6667, 0.1667, 0.3384], ["H", 0.8333, 0.5, 0.3384], ["H", 0.0, 0.8333, 0.3384], ["H", 1.0, 0.3333, 0.3384], ["Ga", 0.9997, 0.5004, 0.0004], ["Ga", 0.1662, 0.8341, 0.9997], ["Ga", 0.9986, 0.001, 0.9993], ["Ga", 0.1654, 0.3329, 0.9992], ["Ga", 0.3294, 0.6681, 0.0012], ["Ga", 0.3314, 0.1666, 0.0011], ["Ga", 0.5011, 0.5039, 0.9986], ["Ga", 0.6682, 0.8357, 0.001], ["Ga", 0.4968, 0.0031, 0.001], ["Ga", 0.6686, 0.3347, 0.0008], ["Ga", 0.8315, 0.667, 0.9991], ["Ga", 0.8328, 0.1654, 0.9996], ["N", 0.1627, 0.6675, 0.0142], ["N", 0.3302, 0.0006, 0.0142], ["N", 0.1653, 0.1667, 0.0133], ["N", 0.3327, 0.5007, 0.0126], ["N", 0.5004, 0.8362, 0.0136], ["N", 0.4991, 0.3349, 0.0131], ["N", 0.6664, 0.6681, 0.0133], ["N", 0.8343, 0.0012, 0.0139], ["N", 0.6672, 0.1668, 0.0134], ["N", 0.8343, 0.5024, 0.0137], ["N", 0.9989, 0.8344, 0.0128], ["N", 0.9989, 0.3332, 0.0132], ["Ga", 0.1657, 0.6669, 0.0551], ["Ga", 0.3326, 0.9998, 0.0552], ["Ga", 0.1661, 0.1665, 0.0547], ["Ga", 0.3334, 0.4997, 0.0543], ["Ga", 0.5003, 0.8339, 0.0549], ["Ga", 0.4999, 0.3339, 0.0546], ["Ga", 0.6668, 0.6666, 0.0546], ["Ga", 0.8339, 0.0004, 0.0549], ["Ga", 0.6672, 0.1667, 0.0548], ["Ga", 0.834, 0.5009, 0.0548], ["Ga", 0.9998, 0.8335, 0.0543], ["Ga", 1.0, 0.3333, 0.0546], ["N", 0.0, 0.5, 0.0684], ["N", 0.1667, 0.8333, 0.0684], ["N", 0.0, 0.0, 0.0684], ["N", 0.1667, 0.3333, 0.0684], ["N", 0.3333, 0.6667, 0.0684], ["N", 0.3333, 0.1667, 0.0684], ["N", 0.5, 0.5, 0.0684], ["N", 0.6667, 0.8333, 0.0684], ["N", 0.5, 0.0, 0.0684], ["N", 0.6667, 0.3333, 0.0684], ["N", 0.8333, 0.6667, 0.0684], ["N", 0.8333, 0.1667, 0.0684], ["Ga", 0.0, 0.5, 0.1098], ["Ga", 0.1667, 0.8333, 0.1098], ["Ga", 0.0, 0.0, 0.1098], ["Ga", 0.1667, 0.3333, 0.1098], ["Ga", 0.3333, 0.6667, 0.1098], ["Ga", 0.3333, 0.1667, 0.1098], ["Ga", 0.5, 0.5, 0.1098], ["Ga", 0.6667, 0.8333, 0.1098], ["Ga", 0.5, 0.0, 0.1098], ["Ga", 0.6667, 0.3333, 0.1098], ["Ga", 0.8333, 0.6667, 0.1098], ["Ga", 0.8333, 0.1667, 0.1098], ["N", 0.1667, 0.6667, 0.1233], ["N", 0.3333, 1.0, 0.1233], ["N", 0.1667, 0.1667, 0.1233], ["N", 0.3333, 0.5, 0.1233], ["N", 0.5, 0.8333, 0.1233], ["N", 0.5, 0.3333, 0.1233], ["N", 0.6667, 0.6667, 0.1233], ["N", 0.8333, 1.0, 0.1233], ["N", 0.6667, 0.1667, 0.1233], ["N", 0.8333, 0.5, 0.1233], ["N", 0.0, 0.8333, 0.1233], ["N", 1.0, 0.3333, 0.1233], ["Ga", 0.1667, 0.6667, 0.1647], ["Ga", 0.3333, 1.0, 0.1647], ["Ga", 0.1667, 0.1667, 0.1647], ["Ga", 0.3333, 0.5, 0.1647], ["Ga", 0.5, 0.8333, 0.1647], ["Ga", 0.5, 0.3333, 0.1647], ["Ga", 0.6667, 0.6667, 0.1647], ["Ga", 0.8333, 1.0, 0.1647], ["Ga", 0.6667, 0.1667, 0.1647], ["Ga", 0.8333, 0.5, 0.1647], ["Ga", 0.0, 0.8333, 0.1647], ["Ga", 1.0, 0.3333, 0.1647], ["N", 0.0, 0.5, 0.1783], ["N", 0.1667, 0.8333, 0.1783], ["N", 0.0, 0.0, 0.1783], ["N", 0.1667, 0.3333, 0.1783], ["N", 0.3333, 0.6667, 0.1783], ["N", 0.3333, 0.1667, 0.1783], ["N", 0.5, 0.5, 0.1783], ["N", 0.6667, 0.8333, 0.1783], ["N", 0.5, 0.0, 0.1783], ["N", 0.6667, 0.3333, 0.1783], ["N", 0.8333, 0.6667, 0.1783], ["N", 0.8333, 0.1667, 0.1783], ["Ga", 0.0, 0.5, 0.2196], ["Ga", 0.1667, 0.8333, 0.2196], ["Ga", 0.0, 0.0, 0.2196], ["Ga", 0.1667, 0.3333, 0.2196], ["Ga", 0.3333, 0.6667, 0.2196], ["Ga", 0.3333, 0.1667, 0.2196], ["Ga", 0.5, 0.5, 0.2196], ["Ga", 0.6667, 0.8333, 0.2196], ["Ga", 0.5, 0.0, 0.2196], ["Ga", 0.6667, 0.3333, 0.2196], ["Ga", 0.8333, 0.6667, 0.2196], ["Ga", 0.8333, 0.1667, 0.2196], ["N", 0.1667, 0.6667, 0.2332], ["N", 0.3333, 1.0, 0.2332], ["N", 0.1667, 0.1667, 0.2332], ["N", 0.3333, 0.5, 0.2332], ["N", 0.5, 0.8333, 0.2332], ["N", 0.5, 0.3333, 0.2332], ["N", 0.6667, 0.6667, 0.2332], ["N", 0.8333, 1.0, 0.2332], ["N", 0.6667, 0.1667, 0.2332], ["N", 0.8333, 0.5, 0.2332], ["N", 0.0, 0.8333, 0.2332], ["N", 1.0, 0.3333, 0.2332], ["H", 0.3333, 1.0, 0.2547], ["H", 0.1667, 0.1667, 0.2547], ["H", 0.3333, 0.5, 0.2547], ["H", 0.5, 0.8333, 0.2547], ["H", 0.6667, 0.6667, 0.2547], ["H", 0.6667, 0.1667, 0.2547], ["H", 0.8333, 0.5, 0.2547], ["H", 0.0, 0.8333, 0.2547], ["H", 1.0, 0.3333, 0.2547], ["O", 0.347, 0.861, 0.9158], ["O", 0.9813, 0.3947, 0.85], ["O", 0.471, 0.625, 0.6781], ["Sc", 0.1501, 0.4558, 0.7576], ["Nb", 0.8259, 0.3406, 0.8701], ["Sc", 0.1659, 0.1741, 0.9349], ["O", 0.3504, 0.9225, 0.7835], ["O", 0.1668, 0.3267, 0.7305], ["Sc", 0.7833, 0.7734, 0.7217], ["O", 0.033, 0.5075, 0.6328], ["O", 0.8162, 0.1121, 0.7339], ["O", 0.3104, 0.4985, 0.7893], ["Sc", 0.0706, 0.8514, 0.7037], ["Nb", 0.4837, 0.6178, 0.7716], ["O", 0.0028, 0.6698, 0.9183], ["O", 0.538, 0.5683, 0.8867], ["O", 0.6459, 0.3229, 0.6307], ["Sc", 0.1573, 0.4669, 0.8232], ["O", 0.4633, 0.6775, 0.9197], ["O", 0.8077, 0.6073, 0.7331], ["O", 0.4692, 0.1532, 0.911], ["O", 0.1723, 0.002, 0.9184], ["O", 0.3375, 0.8173, 0.6769], ["O", 0.1896, 0.8334, 0.7304], ["Sc", 0.0036, 0.3344, 0.9365], ["O", 0.667, 0.0245, 0.6767], ["O", 0.0026, 0.4958, 0.9606], ["Nb", 0.8205, 0.0024, 0.9334], ["Nb", 0.7081, 0.6654, 0.6615], ["Sc", 0.6414, 0.4579, 0.754], ["O", 0.5088, 0.4937, 0.6314], ["O", 0.9925, 0.0114, 0.6332], ["O", 0.9993, 0.1607, 0.6792], ["Sc", 0.8354, 0.5004, 0.9368], ["O", 0.8211, 0.8401, 0.9181], ["O", 0.8426, 0.154, 0.9605], ["Sc", 0.5133, 0.3368, 0.9425], ["Sc", 0.6685, 0.9647, 0.7618], ["Sc", 0.8302, 0.9993, 0.6574], ["O", 0.2762, 0.4894, 0.8618], ["O", 0.3312, 0.1659, 0.9606], ["O", 0.9931, 0.0, 0.9597], ["Sc", 0.8415, 0.3298, 0.7733], ["Sc", 0.5046, 0.3301, 0.6588], ["Nb", 0.1711, 0.6631, 0.6595], ["O", 0.3346, 0.3336, 0.9101], ["O", 0.6595, 0.9791, 0.9154], ["O", 0.3289, 0.3369, 0.6764], ["O", 0.8351, 0.6669, 0.96], ["O", 0.9832, 0.1529, 0.9159], ["O", 0.3322, 0.1578, 0.633], ["O", 0.168, 0.8438, 0.9602], ["O", 0.505, 0.998, 0.632], ["Sc", 0.3455, 0.9961, 0.6581], ["Sc", 1.0, 0.3358, 0.659], ["O", 0.47, 0.0022, 0.9622], ["O", 0.1588, 0.3205, 0.6319], ["Sc", 0.6344, 0.6493, 0.9264], ["O", 0.5276, 0.9941, 0.7386], ["O", 0.478, 0.2813, 0.776], ["O", 0.5049, 0.7927, 0.7879], ["O", 0.0434, 0.6457, 0.6863], ["Sc", 0.3775, 0.8224, 0.8162], ["Sc", 0.4921, 0.8366, 0.9434], ["O", 0.9814, 0.4573, 0.7413], ["Sc", 0.6732, 0.1484, 0.7111], ["Sc", 0.5391, 0.3951, 0.8775], ["Sc", 0.1678, 0.6633, 0.9348], ["Sc", 0.6709, 0.1771, 0.6504], ["O", 0.1764, 0.4987, 0.9165], ["O", 0.4591, 0.3734, 0.8406], ["O", 0.3453, 0.6702, 0.6322], ["O", 0.1921, 0.0094, 0.6787], ["Sc", 0.1655, 0.152, 0.6568], ["Sc", 0.0, 0.1392, 0.7216], ["O", 0.0217, 0.3616, 0.7906], ["O", 0.4462, 0.8886, 0.855], ["O", 0.4954, 0.5084, 0.7379], ["O", 0.6694, 0.8489, 0.9615], ["Sc", 0.3494, 0.4802, 0.7098], ["O", 0.7452, 0.4259, 0.7917], ["O", 0.8067, 0.6636, 0.6302], ["O", 0.5885, 0.5514, 0.7897], ["O", 0.185, 0.8133, 0.6333], ["O", 0.3314, 0.6254, 0.7401], ["O", 0.6938, 0.1301, 0.7837], ["O", 0.6751, 0.3462, 0.9624], ["O", 0.6991, 0.3166, 0.7358], ["Sc", 0.3344, 0.8189, 0.7464], ["O", 0.8424, 0.1739, 0.6323], ["O", 0.6436, 0.4965, 0.6807], ["O", 0.5183, 0.5055, 0.9597], ["O", 0.7126, 0.8272, 0.6842], ["O", 0.2052, 0.6517, 0.8167], ["Nb", 0.5664, 0.3497, 0.8124], ["O", 0.1492, 0.3105, 0.9606], ["Sc", 0.5348, 0.009, 0.8838], ["Sc", 0.8723, 0.4849, 0.712], ["Nb", 0.3351, 0.0081, 0.9342], ["O", 0.6607, 0.4741, 0.916], ["O", 0.5181, 0.165, 0.678], ["Sc", 0.9917, 0.8275, 0.936], ["O", 0.3192, 0.6958, 0.9638], ["O", 0.7159, 0.1534, 0.8673], ["O", 0.8727, 0.7412, 0.6832], ["O", 0.5246, 0.1722, 0.8191], ["O", 0.831, 0.3146, 0.6828], ["O", 0.7065, 0.4063, 0.8568], ["O", 0.8682, 0.3672, 0.9101], ["Nb", 0.3403, 0.5061, 0.8968], ["Sc", 0.3382, 0.492, 0.6483], ["O", 0.661, 0.7849, 0.7504], ["Sc", 0.5045, 0.111, 0.7763], ["Sc", 0.521, 0.82, 0.6634], ["O", 0.9723, 0.946, 0.7247], ["O", 0.1832, 0.5013, 0.6755], ["O", 0.6687, 0.8274, 0.633]]}, "definitions": "The barrier for holes is the channel's valence edge less the insulator's, and that for electrons is the insulator's conduction edge less the channel's. By our own rule, the glass's valence edge passes over one filled level for every 20 anions, which in oxides usually puts it 0.2 to 0.7 eV under the highest, and with nitrogen can put it further. Its conduction edge passes over up to as many empty levels that are spread over fewer than ten atoms.", "run_times": ["r²SCAN and HSE06 on the channel's crystal (4 atoms): 11 s on 16 vCPUs (Intel Xeon).", "melt, quench and vibrations of the glass with PET-MAD, 6 runs (108 atoms): 2,754 to 2,903 s each on 4 vCPUs (AMD EPYC).", "r²SCAN relaxation of the glass in the DFT code, 6 runs (108 atoms): 147 to 1,071 s each on 16 vCPUs (AMD EPYC, Intel Xeon).", "levels of the glass in the DFT code, once with HSE06 and twice with dielectric-dependent PBE0, 6 runs (108 atoms): 247 to 573 s each on 16 vCPUs (AMD EPYC, Intel Xeon).", "melt and quench of the insulator on the channel with PET-MAD, 10 runs (285 atoms): 665 to 1,555 s each on 16 vCPUs (AMD EPYC, Intel Xeon).", "r²SCAN relaxation of the stack in the DFT code, 10 runs (375 atoms): 385 to 1,239 s each on 16 vCPUs (AMD EPYC, Intel Xeon)."]}